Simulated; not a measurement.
{"formula": "NaGaO2", "space_group": "Pna2_1", "property": "Seebeck coefficient against doping and temperature", "of": {"carriers": "electrons"}, "method": {"name": "Boltzmann equation at a constant relaxation time, on r²SCAN's bands with spin–orbit coupling", "program": "The DFT code and BoltzTraP2 26.3.1", "known_error": "In our only tests with gaps over 1 eV in r²SCAN, on three oxides and TiCoSb, whose gaps reach 2.2 eV, it fell short of all 14 measured coefficients, typically by a third."}, "notes": ["BoltzTraP2 interpolated the bands from 112 k-points that symmetry leaves distinct, and misses further points near the edges by about 2 meV.", "Each mass is that of one parabolic band with as many electrons and the same conductivity or Seebeck coefficient.", "The values without an axis are for grains of all orientations side by side.", "While one sign of carrier conducts, the coefficient depends on how the relaxation time changes with energy, and not on its length. The second set of values has scattering in proportion to the density of states, which in doped crystals missed measurements by more, nearly always falling short, and sometimes had the wrong sign.", "The highest power factor is sought among the dopings of 10¹⁷ to 10²¹ per cm³ that give the coefficient the carriers' own sign, and leave the Fermi level within 0.5 eV of the gap.", "Doping only moves the Fermi level in the static crystal's bands, which is crude at 10²¹ per cm³. Phonon drag and polarons are left out, and whether the crystal can be so doped or so heated isn't calculated.", "The remaining notes are on the crystal's structure and ground state.", "The gap in r²SCAN is typically 20 to 30% too narrow, by our tests."], "caution": "Some of these results are doubtful; see the notes after them.", "values": {"net_doping_per_cm3": [1e+18, 1e+19, 1e+20, 1e+21], "seebeck_coefficient_microvolt_per_K": {"300 K": [-365, -179, -52, null], "600 K": [-456, -262, -99, null], "900 K": [-510, -314, -137, null]}, "seebeck_coefficient_with_scattering_by_density_of_states_microvolt_per_K": {"300 K": [-316, -138, -32, null], "600 K": [-406, -215, -65, null], "900 K": [-459, -264, -95, null]}, "seebeck_coefficient_by_axis_microvolt_per_K": {"a": {"300 K": [-365, -179, -52, null], "600 K": [-456, -262, -99, null], "900 K": [-509, -314, -137, null]}, "b": {"300 K": [-366, -179, -52, null], "600 K": [-456, -262, -99, null], "900 K": [-510, -314, -137, null]}, "c": {"300 K": [-365, -179, -52, null], "600 K": [-456, -262, -99, null], "900 K": [-509, -313, -137, null]}}, "conductivity_over_relaxation_time_1e18_per_ohm_m_s": {"300 K": [0.075, 0.74, 7.0, null], "600 K": [0.073, 0.72, 6.9, null], "900 K": [0.07, 0.7, 6.7, null]}, "conductivity_over_relaxation_time_by_axis_1e18_per_ohm_m_s": {"a": {"300 K": [0.078, 0.77, 7.2, null], "600 K": [0.075, 0.75, 7.1, null], "900 K": [0.073, 0.73, 7.0, null]}, "b": {"300 K": [0.072, 0.72, 6.7, null], "600 K": [0.07, 0.7, 6.6, null], "900 K": [0.068, 0.68, 6.5, null]}, "c": {"300 K": [0.075, 0.74, 7.0, null], "600 K": [0.073, 0.72, 6.9, null], "900 K": [0.07, 0.7, 6.7, null]}}, "fermi_level_above_the_conduction_band_bottom_eV": {"300 K": [-0.04, 0.03, 0.2, null], "600 K": [-0.14, -0.02, 0.19, null], "900 K": [-0.27, -0.08, 0.17, null]}, "conductivity_mass_in_electron_masses": {"300 K": [0.38, 0.38, 0.4, null], "600 K": [0.39, 0.39, 0.41, null], "900 K": [0.4, 0.4, 0.42, null]}, "seebeck_mass_in_electron_masses": {"300 K": [0.37, 0.37, 0.38, null], "600 K": [0.37, 0.37, 0.38, null], "900 K": [0.38, 0.38, 0.39, null]}, "highest_power_factor_over_relaxation_time_1e10_W_per_m_K2_s": {"300 K": 2.5, "600 K": 7.0, "900 K": 13}, "doping_at_that_power_factor_per_cm3": {"300 K": 2e+19, "600 K": 6e+19, "900 K": 1e+20}, "seebeck_coefficient_at_that_power_factor_microvolt_per_K": {"300 K": -131, "600 K": -133, "900 K": -134}, "gap_of_these_bands_eV": 3.56}, "structure": {"cell": {"a": 5.516, "b": 7.189, "c": 5.284}, "sites": [["Na", "4a", 0.0673, 0.1225, 0], ["Ga", "4a", 0.0639, 0.6262, 0.0159], ["O", "4a", 0.0398, 0.5888, 0.3617], ["O", "4a", 0.1124, 0.1632, 0.4353]], "relaxed_in": "r²SCAN", "starting_structure": "a measured one from the Crystallography Open Database"}, "ground_state": {"method": "r²SCAN", "program": "dft", "energy_above_hull_meV_per_atom": 0, "magnetic_order": "none"}, "notes_on_the_results": {"notes": ["The bands have a gap of 3.56 eV, against a gap of 3.56 eV without spin–orbit coupling.", "Within 0.3 eV of their bottom, the conduction bands have minima at Γ (one valley).", "A null Seebeck coefficient at one doping is where the Fermi level would lie over 0.5 eV beyond the gap, which wasn't calculated."]}, "run_times": {"this_property": ["r²SCAN+SOC single point with band energies, 3 runs (16 atoms, 48 k-points): from 20 s (bands at 29 k-points) to 33 s (bands at 62 k-points) on 16 vCPUs (Intel Xeon), summing to 78 s.", "BoltzTraP2, band interpolation and Boltzmann transport (16 atoms, 26 bands, 112 irreducible k-points): 6 s on 4 vCPUs (AMD EPYC).", "BoltzTraP2, band interpolation and search for valleys (16 atoms, 26 bands, 112 irreducible k-points): 3 s on 4 vCPUs (AMD EPYC).", "Together these used 21 vCPU-minutes."]}}